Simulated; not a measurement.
{"formula": "YRhTeO6", "space_group": "P-31c", "property": "dielectric response", "method": {"name": "r²SCAN perturbation theory, at 0 K", "program": "dft", "known_error": "In our tests against measurements, in r²SCAN, electronic permittivities under 5, in transition metals' compounds, were typically 10% off (4 crystals), and static ones under 20 were 4% off (85, mostly measured at room temperature)."}, "notes": ["The indices and the reflectance, at normal incidence, hold well below the gap and above the vibrations, and the polarisability is by Clausius and Mossotti's relation. A single permittivity is a mean over directions, and the single index and the reflectance follow from the mean electronic permittivity. The principal indices are listed lowest first, and the birefringence is their spread.", "Tensors have x along a and y in the plane of a and b, and a Born tensor is that of the atom at its site's listed position, with a row for each direction of the field.", "The listed frequencies are harmonic, at Γ and transverse, with each degenerate set given once. Stability away from Γ wasn't calculated.", "The values leave out spin–orbit coupling.", "The remaining notes are on the crystal's structure and ground state.", "In our tests on compounds of Rh, Ir, Pd, Pt or Au with oxygen or a halogen, the gap in r²SCAN was typically 30 to 50% narrower than HSE06's, which may itself be too wide."], "structure": {"cell": {"a": 5.188, "c": 9.68}, "sites": [["Y", "2b", 0, 0, 0], ["Rh", "2c", "1/3", "2/3", 0.25], ["Te", "2d", "2/3", "1/3", 0.25], ["O", "12i", 0.0137, 0.3637, 0.6392]], "relaxed_in": "r²SCAN", "starting_structure": "a guess, made by putting other elements into another crystal's structure, and relaxing or resizing it with learned potentials"}, "values": {"static_permittivity": 12.2, "electronic_permittivity": 4.66, "ionic_permittivity": 7.51, "refractive_index": 2.16, "principal_refractive_indices": [1.953, 2.256, 2.256], "birefringence": 0.303, "reflectance_below_the_gap": 0.135, "electronic_polarisability_Å3_per_formula_unit": 14.8, "static_permittivity_tensor": [[12.7, 0, 0], [0, 12.7, 0], [0, 0, 11.0]], "electronic_permittivity_tensor": [[5.09, 0, 0], [0, 5.09, 0], [0, 0, 3.81]], "born_charges_e": [{"site": "Y", "mean": 4.47, "tensor": [[4.16, 0.03, 0], [-0.03, 4.16, 0], [0, 0, 5.11]]}, {"site": "Rh", "mean": 2.14, "tensor": [[2.53, 0, 0], [0, 2.53, 0], [0, 0, 1.36]]}, {"site": "Te", "mean": 5.01, "tensor": [[5.75, 0, 0], [0, 5.75, 0], [0, 0, 3.53]]}, {"site": "O", "mean": -1.94, "tensor": [[-2.29, -0.28, 0.41], [0.03, -1.86, -0.63], [0.45, -0.73, -1.67]]}], "infrared_active_frequencies_cm-1": [142, 162, 174, 208, 224, 280, 323, 336, 481, 532, 546, 583, 589, 650], "permittivity_that_each_adds": [0.2, 1.63, 2.18, 0.0, 0.09, 0.2, 0.48, 0.15, 1.64, 0.06, 0.01, 0.2, 0.51, 0.16], "other_optical_frequencies_cm-1": [100, 132, 201, 232, 259, 305, 326, 351, 356, 379, 492, 530, 544, 550, 551, 601, 662, 699, 703, 716], "highest_polar_longitudinal_frequency_cm-1": 714}, "ground_state": {"method": "r²SCAN", "program": "dft", "energy_above_hull_meV_per_atom": 0, "magnetic_order": "none"}, "notes_on_the_results": {"notes": ["Of the 7.51 that the ions add to the mean permittivity, 2.18 comes from the vibration at 174 cm⁻¹ (kinetic energy 78% Y), 1.64 from that at 481 cm⁻¹ (81% O and 16% Rh) and 1.63 from that at 162 cm⁻¹ (53% Y, 28% O and 18% Rh). The lowest vibration that adds 0.1 or more is at 142 cm⁻¹ (95% Y), and adds 0.20. The polar vibrations' mean frequency, weighted by what each adds and taken over inverse squares, is 214 cm⁻¹.", "The lowest optical vibration's kinetic energy is 39% Te, 34% Rh and 27% O, and the highest one's 84% O.", "The structure's symmetry forbids piezoelectricity."]}, "run_times": {"this_property": ["r²SCAN DFPT Γ-point phonons, permittivity and Born charges with their ground state (18 atoms, 75 k-points, further k-points of its own for the field's response): 33 s on 16 vCPUs (AMD EPYC)."]}}